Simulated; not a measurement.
{"property": "core-level binding energies and their shifts (XPS)", "surface": "bare Ru(0001)", "species": "Ru(EtCp)2 (bis(ethylcyclopentadienyl)ruthenium), adsorbed whole. Its Ru is bonded to 3 Ru of the surface; 2 of its C are each bonded to 1 Ru of the surface; 1 of its C is bonded to 3 Ru of the surface; 1 of its H is bonded to 1 Ru of the surface. Within the adsorbate 3 Ru–C bonds opened.", "structure_from": "r²SCAN+rVV10 in our DFT code relaxed it, after a search with a learned potential. It's a structure in which the adsorbate stays whole, but not the lowest.", "series": ["Core levels after adsorption of compounds of Ru on bare Ru(0001), changing the ligands", "Core levels after adsorption of Ru(EtCp)2 on the close-packed faces of bare metals, changing the metal", "Core levels after adsorption of Ru(EtCp)2 on the metals, nitrides and oxides that meet in selective deposition, changing the surface", "Core levels after adsorption of Ru(EtCp)2 on Ru(0001), changing how the surface is ended"], "slab": "The slab was cut from the bulk crystal, with 4 atomic layers. The lowest 2 are held at the bulk's places. Here its cell has 65 Ru, 14 C and 18 H in all, on 1.01 nm², which makes 0.99 of the added species per nm².", "definition": "A binding energy is the energy that takes one electron out of that atom's core shell, with the other electrons relaxed and the nuclei held, as in the main line of an X-ray photoelectron spectrum (XPS). It counts from the Fermi level. For a shift from a gas, the clean face's work function is added. A shift is this line less the other, so that a positive one is a higher binding energy. Its initial-state part is the change in the depth of the shell's Kohn–Sham level without a hole, and its final-state part is the rest, which is negative where the hole is better screened. Satellites, multiplets and vibrations are left out.", "method": "Plane-wave PAW DFT in VASP 6.6.1, in r²SCAN, RPBE and PBEsol, all on that one structure, with a cutoff of 450 eV, real-space projectors, Gaussian smearing of 0.15 eV, a shifted 3×3 mesh, and the Coulomb kernel cut off across the vacuum. The PAW files are Ru, C and H. Each energy is the difference of two self-consistent total energies, with and without the hole (ΔSCF). The hole is spherical and has no spin, and the rest of the core is frozen. The runs have no spin. The electron goes to the Fermi level. Our own classical correction, for a charge and its mirror image with the calculated dipole, takes out the repulsion of the hole's periodic images. Charges are Bader's, from critic2, and count the hole's own. They're only a rough guide to a shift, since a hole makes its atom's basin swell, and the border between two atoms of one element moves easily. So a species' gain of Bader electrons overstates what the hole draws from the slab, most of all where its atom is bonded to the surface. A bond here is a distance within about 0.4 Å of the sum of two covalent radii.", "scale": "The calculation gives only differences, so each functional is made to match one measured line of each element, which no shift depends on: Ru 3d5/2 at 280 eV from the Fermi level in ruthenium (as given by the X-Ray Data Booklet); C 1s at 290.84 eV in CH4 gas (as given by Wang and Chong, 2025).", "known_errors": "Our lab check was on faces of metals, clean and with atoms or small molecules. r²SCAN missed 19 measured shifts of the substrate's own top atoms by 0.07 eV on average, or 20% of their mean size (RPBE by 0.06 eV and PBEsol by 0.06 eV), and by 0.1 at most, and had the right sign in 15 of the 15 of 0.2 eV or more. It missed 34 binding energies by 0.20 eV on average, or 0.05% (RPBE by 0.26 eV and PBEsol by 0.27 eV), and by 0.7 at most. In a change of those from one species or surface to another it missed by 0.29 eV, or 23% of the changes' mean size. That met our own marks. It had no case like this one, with such a species on this sort of substrate, so these values' errors may be larger. A transition metal's own line in a compound is less sure: r²SCAN missed 6 measured shifts of Ti, Cr, Fe and Co between gases by 0.45 eV on average, or 18% (HSE06 by 0.30 eV). On the molecules by which we chose the PAW files, r²SCAN's shifts differed on average from those of all-electron PySCF, whose whole core relaxes, by 0.34 eV for Ru (5%; 3 molecules; 0.07 eV in the final-state part alone) and 0.05 eV for C (1%; 10 molecules; 0.03 eV in the final-state part alone). In tests on Al, Cu or Ru, a line moved by 0.02 eV on average and 0.07 at most with the holes twice as far apart, at the same coverage (6 holes, in PBEsol); by 0.01 eV on average and 0.02 at most with a finer k-mesh (6 holes, in PBEsol); by 0.04 eV on average and 0.14 at most with a cutoff of 600 eV and exact projectors (6 holes, in r²SCAN). At the top of a tall species the holes' distance moved one by 0.11 eV. No thicker slab of a metal was tested. No shift of a surface species from a free molecule was checked against measurements, and such a one also has the error of the face's vacuum level. The lines are for this coverage, and include the field of the species in the other cells. In three PBEsol tests outside metals, a quarter of the coverage moved a line by 0.14 to 0.37 eV, or 14 to 27% of the species' change to the vacuum level. A line also depends on its structure: bonds 0.02 Å shorter moved one molecule's Hf 4f by 0.22 eV.", "doubts_on_the_structure": ["It counts as whole, but has 3 Ru–C bonds stretched by over 18%, and so has gone part of the way to a reaction."], "substrate": {"about": "Its own lines are of a hole in a supercell of 96 atoms of the bulk crystal, at the slab's calculated lattice. The scales' crystals have lattices of their own, so even a pure metal's line can differ a little from the one that sets its scale.", "binding_energy_eV": {"Ru 3d5/2": {"r²SCAN": 279.99, "RPBE": 280.0, "PBEsol": 279.99}}, "clean_face's_work_function_eV": {"r²SCAN": 5.05, "RPBE": 4.87, "PBEsol": 5.17}, "work_function_with_the_species_in_r²SCAN_eV": 3.35}, "lines": [{"line": "Ru 3d5/2", "atom": "Ru1", "which_is": "Ru in Ru(EtCp)2, bonded to 7 C, and to 3 Ru of the surface", "atoms_like_it_with_itself": 1, "bond_lengths_ang": {"C": "2.20 to 2.35", "surface Ru": [2.46, 2.8, 2.92]}, "height_over_the_clean_face's_outermost_heavy_atom_ang": 2.2, "binding_energy_eV": {"r²SCAN": 279.84, "RPBE": 279.84, "PBEsol": 279.83}, "shifts": [{"from": "the substrate's own line", "eV": {"r²SCAN": -0.15, "RPBE": -0.16, "PBEsol": -0.16}, "initial-state_part_in_r²SCAN_eV": -0.26, "final-state_part_in_r²SCAN_eV": 0.11}, {"from": "free Ru(EtCp)2's Ru bonded to 10 C", "eV": {"r²SCAN": -0.59, "RPBE": -0.67, "PBEsol": -0.42}, "initial-state_part_in_r²SCAN_eV": 2.37, "final-state_part_in_r²SCAN_eV": -2.96}], "in_r²SCAN": {"bader_charge_without_and_with_the_hole_e": [0.38, 0.06], "species'_gain_of_bader_electrons_with_the_hole": 1.1, "correction_for_the_hole's_images_already_included_eV": 0.0}}, {"line": "C 1s", "atom": "C2", "which_is": "C in Ru(EtCp)2, bonded to H and 2 C, and to 3 Ru of the surface", "atoms_like_it_with_itself": 1, "bond_lengths_ang": {"H": [1.14], "C": [1.46, 1.47], "surface Ru": [2.33, 2.33, 2.46]}, "height_over_the_clean_face's_outermost_heavy_atom_ang": 1.8, "binding_energy_eV": {"r²SCAN": 284.51, "RPBE": 284.54, "PBEsol": 284.65}, "shifts": [{"from": "free Ru(EtCp)2's C bonded to H, 2 C and Ru (the one at 289.76 eV in r²SCAN, 1.43, 1.43 and 2.18 Å from its heavy neighbours)", "eV": {"r²SCAN": -0.21, "RPBE": -0.29, "PBEsol": -0.07}, "initial-state_part_in_r²SCAN_eV": 2.31, "final-state_part_in_r²SCAN_eV": -2.52}], "in_r²SCAN": {"bader_charge_without_and_with_the_hole_e": [-0.26, -1.16], "species'_gain_of_bader_electrons_with_the_hole": 0.88, "correction_for_the_hole's_images_already_included_eV": 0.0}}, {"line": "C 1s", "atom": "C3", "which_is": "C in Ru(EtCp)2, bonded to H and 2 C, and to Ru of the surface", "atoms_like_it_with_itself": 1, "bond_lengths_ang": {"H": [1.09], "C": [1.47, 1.48], "surface Ru": [2.14]}, "height_over_the_clean_face's_outermost_heavy_atom_ang": 2.1, "binding_energy_eV": {"r²SCAN": 283.68, "RPBE": 283.73, "PBEsol": 283.83}, "shifts": [{"from": "free Ru(EtCp)2's C bonded to H, 2 C and Ru (the one at 289.87 eV in r²SCAN, 1.43, 1.43 and 2.18 Å from its heavy neighbours)", "eV": {"r²SCAN": -1.15, "RPBE": -1.2, "PBEsol": -1.0}, "initial-state_part_in_r²SCAN_eV": 1.33, "final-state_part_in_r²SCAN_eV": -2.48}], "in_r²SCAN": {"bader_charge_without_and_with_the_hole_e": [-0.18, -1.13], "species'_gain_of_bader_electrons_with_the_hole": 0.89, "correction_for_the_hole's_images_already_included_eV": 0.0}}, {"line": "C 1s", "atom": "C4", "which_is": "C in Ru(EtCp)2, bonded to 3 C, and to Ru of the surface", "atoms_like_it_with_itself": 1, "bond_lengths_ang": {"C": [1.46, 1.49, 1.51], "surface Ru": [2.2]}, "height_over_the_clean_face's_outermost_heavy_atom_ang": 2.2, "binding_energy_eV": {"r²SCAN": 283.92, "RPBE": 283.97, "PBEsol": 284.11}, "shifts": [{"from": "free Ru(EtCp)2's C bonded to 3 C and Ru", "eV": {"r²SCAN": -0.98, "RPBE": -1.05, "PBEsol": -0.84}, "initial-state_part_in_r²SCAN_eV": 1.5, "final-state_part_in_r²SCAN_eV": -2.48}], "in_r²SCAN": {"bader_charge_without_and_with_the_hole_e": [-0.06, -1.08], "species'_gain_of_bader_electrons_with_the_hole": 0.92, "correction_for_the_hole's_images_already_included_eV": 0.0}}, {"line": "C 1s", "atom": "C5", "which_is": "C in Ru(EtCp)2, bonded to H, 2 C and Ru", "atoms_like_it_with_itself": 2, "bond_lengths_ang": {"H": [1.08], "C": [1.43, 1.49], "Ru": [2.21]}, "height_over_the_clean_face's_outermost_heavy_atom_ang": 3.0, "binding_energy_eV": {"r²SCAN": 283.94, "RPBE": 283.96, "PBEsol": 284.07}, "shifts": [{"from": "free Ru(EtCp)2's C bonded to H, 2 C and Ru (the one at 289.77 eV in r²SCAN, 1.43, 1.43 and 2.18 Å from its heavy neighbours)", "eV": {"r²SCAN": -0.78, "RPBE": -0.87, "PBEsol": -0.65}, "initial-state_part_in_r²SCAN_eV": 1.51, "final-state_part_in_r²SCAN_eV": -2.29}], "in_r²SCAN": {"bader_charge_without_and_with_the_hole_e": [-0.09, -1.16], "species'_gain_of_bader_electrons_with_the_hole": 0.89, "range_of_the_like_atoms'_initial-state_shifts_from_this_one_eV": [0.0, 0.13], "correction_for_the_hole's_images_already_included_eV": -0.01}}, {"line": "C 1s", "atom": "C6", "which_is": "C in Ru(EtCp)2, bonded to H, 2 C and Ru", "atoms_like_it_with_itself": 4, "bond_lengths_ang": {"H": [1.09], "C": [1.44, 1.44], "Ru": [2.24]}, "height_over_the_clean_face's_outermost_heavy_atom_ang": 2.7, "binding_energy_eV": {"r²SCAN": 284.45, "RPBE": 284.44, "PBEsol": 284.51}, "shifts": [{"from": "free Ru(EtCp)2's C bonded to H, 2 C and Ru (the one at 289.76 eV in r²SCAN, 1.43, 1.43 and 2.18 Å from its heavy neighbours)", "eV": {"r²SCAN": -0.26, "RPBE": -0.39, "PBEsol": -0.2}, "initial-state_part_in_r²SCAN_eV": 2.05, "final-state_part_in_r²SCAN_eV": -2.31}], "in_r²SCAN": {"bader_charge_without_and_with_the_hole_e": [-0.19, -1.23], "species'_gain_of_bader_electrons_with_the_hole": 0.78, "range_of_the_like_atoms'_initial-state_shifts_from_this_one_eV": [-0.02, 0.04], "correction_for_the_hole's_images_already_included_eV": -0.01}}, {"line": "C 1s", "atom": "C7", "which_is": "C in Ru(EtCp)2, bonded to 3 C and Ru", "atoms_like_it_with_itself": 1, "bond_lengths_ang": {"C": [1.41, 1.44, 1.49], "Ru": [2.35]}, "height_over_the_clean_face's_outermost_heavy_atom_ang": 3.4, "binding_energy_eV": {"r²SCAN": 284.72, "RPBE": 284.67, "PBEsol": 284.79}, "shifts": [{"from": "free Ru(EtCp)2's C bonded to 3 C and Ru", "eV": {"r²SCAN": -0.19, "RPBE": -0.35, "PBEsol": -0.16}, "initial-state_part_in_r²SCAN_eV": 2.01, "final-state_part_in_r²SCAN_eV": -2.2}], "in_r²SCAN": {"bader_charge_without_and_with_the_hole_e": [-0.09, -1.19], "species'_gain_of_bader_electrons_with_the_hole": 0.84, "correction_for_the_hole's_images_already_included_eV": -0.01}}, {"line": "C 1s", "atom": "C8", "which_is": "C in Ru(EtCp)2, bonded to 2 H and 2 C", "atoms_like_it_with_itself": 2, "bond_lengths_ang": {"H": [1.1, 1.11], "C": [1.51, 1.52]}, "height_over_the_clean_face's_outermost_heavy_atom_ang": 2.8, "binding_energy_eV": {"r²SCAN": 284.73, "RPBE": 284.7, "PBEsol": 284.69}, "shifts": [{"from": "free Ru(EtCp)2's C bonded to 2 H and 2 C", "eV": {"r²SCAN": -0.66, "RPBE": -0.8, "PBEsol": -0.61}, "initial-state_part_in_r²SCAN_eV": 1.73, "final-state_part_in_r²SCAN_eV": -2.39}], "in_r²SCAN": {"bader_charge_without_and_with_the_hole_e": [0.04, -1.07], "species'_gain_of_bader_electrons_with_the_hole": 0.69, "correction_for_the_hole's_images_already_included_eV": -0.02}}, {"line": "C 1s", "atom": "C9", "which_is": "C in Ru(EtCp)2, bonded to 3 H and C", "atoms_like_it_with_itself": 2, "bond_lengths_ang": {"H": [1.09, 1.09, 1.09], "C": [1.52]}, "height_over_the_clean_face's_outermost_heavy_atom_ang": 3.6, "binding_energy_eV": {"r²SCAN": 284.83, "RPBE": 284.81, "PBEsol": 284.71}, "shifts": [{"from": "free Ru(EtCp)2's C bonded to 3 H and C", "eV": {"r²SCAN": -0.4, "RPBE": -0.54, "PBEsol": -0.4}, "initial-state_part_in_r²SCAN_eV": 1.49, "final-state_part_in_r²SCAN_eV": -1.89}], "in_r²SCAN": {"bader_charge_without_and_with_the_hole_e": [-0.02, -1.12], "species'_gain_of_bader_electrons_with_the_hole": 0.6, "range_of_the_like_atoms'_initial-state_shifts_from_this_one_eV": [0.0, 0.16], "correction_for_the_hole's_images_already_included_eV": -0.05}}, {"line": "Ru 3d5/2", "atom": "Ru10", "which_is": "surface Ru bonded to 9 Ru, and to 2 C of the species", "atoms_like_it_with_itself": 2, "bond_lengths_ang": {"Ru": "2.60 to 2.76", "species C": [2.2, 2.33]}, "height_over_the_clean_face's_outermost_heavy_atom_ang": 0.0, "binding_energy_eV": {"r²SCAN": 279.74, "RPBE": 279.77, "PBEsol": 279.78}, "shifts": [{"from": "the substrate's own line", "eV": {"r²SCAN": -0.25, "RPBE": -0.23, "PBEsol": -0.22}, "initial-state_part_in_r²SCAN_eV": -0.25, "final-state_part_in_r²SCAN_eV": 0.0}], "in_r²SCAN": {"bader_charge_without_and_with_the_hole_e": [0.12, -0.19], "correction_for_the_hole's_images_already_included_eV": 0.0}}, {"line": "Ru 3d5/2", "atom": "Ru11", "which_is": "surface Ru bonded to H and 9 Ru, and to C of the species", "atoms_like_it_with_itself": 1, "bond_lengths_ang": {"H": [1.97], "Ru": "2.58 to 2.75", "species C": [2.33]}, "height_over_the_clean_face's_outermost_heavy_atom_ang": 0.0, "binding_energy_eV": {"r²SCAN": 279.73, "RPBE": 279.74, "PBEsol": 279.76}, "shifts": [{"from": "the substrate's own line", "eV": {"r²SCAN": -0.26, "RPBE": -0.26, "PBEsol": -0.24}, "initial-state_part_in_r²SCAN_eV": -0.22, "final-state_part_in_r²SCAN_eV": -0.04}], "in_r²SCAN": {"bader_charge_without_and_with_the_hole_e": [0.02, -0.26], "correction_for_the_hole's_images_already_included_eV": 0.0}}, {"line": "Ru 3d5/2", "atom": "Ru12", "which_is": "surface Ru bonded to 9 Ru, and to Ru of the species", "atoms_like_it_with_itself": 3, "bond_lengths_ang": {"Ru": "2.57 to 2.72", "species Ru": [2.8]}, "height_over_the_clean_face's_outermost_heavy_atom_ang": 0.0, "binding_energy_eV": {"r²SCAN": 279.69, "RPBE": 279.71, "PBEsol": 279.73}, "shifts": [{"from": "the substrate's own line", "eV": {"r²SCAN": -0.31, "RPBE": -0.29, "PBEsol": -0.26}, "initial-state_part_in_r²SCAN_eV": -0.23, "final-state_part_in_r²SCAN_eV": -0.08}], "in_r²SCAN": {"bader_charge_without_and_with_the_hole_e": [0.01, -0.27], "range_of_the_like_atoms'_initial-state_shifts_from_this_one_eV": [-0.07, 0.09], "correction_for_the_hole's_images_already_included_eV": 0.0}}], "agreement_of_the_functionals": {"shifts_whose_sign_they_agree_on": 12, "shifts_whose_sign_they_disagree_on": 0, "other_shifts_within_0.1_eV_of_zero_in_one_or_more": 1, "their_mean_span": "0.15 eV, or 31% of the shifts' mean size"}, "clean_face's_top_atoms'_binding_energies_in_r²SCAN_eV": ["Ru bonded to 9 Ru, 0.0 Å deep: 279.65", "Ru bonded to 12 Ru, 2.0 Å deep: 280.16"], "structure": {"about": "In Å, with z along the outward normal. The atoms with lines are numbered, and the rest of the species and the slab's nearest atoms follow.", "cell_ang": [[10.788, 0.0, 0.0], [-5.394, 9.343, 0.0], [0.0, 0.0, 22.0]], "atoms": ["Ru1 0.00 0.00 0.00", "C2 -3.73 1.26 -0.44", "C3 -3.49 -0.15 -0.11", "C4 -2.59 2.07 0.01", "C5 -1.71 1.15 0.77", "C6 2.09 -0.62 0.48", "C7 1.93 0.64 1.16", "C8 -2.85 3.43 0.62", "C9 2.16 3.17 1.34", "Ru10 -2.35 1.99 -2.17", "Ru11 -5.08 1.93 -2.21", "Ru12 1.68 -0.40 -2.21", "C 2.81 1.83 1.02", "C 0.91 0.46 2.11", "C 0.41 -0.87 2.03", "C 1.16 -1.56 1.03", "H 2.95 -0.88 -0.14", "H 3.70 1.68 1.66", "H 3.23 1.85 -0.01", "H 1.30 3.32 0.69", "H 2.86 3.98 1.15", "H 1.84 3.22 2.38", "H 0.53 1.23 2.77", "H -0.37 -1.29 2.64", "H 1.07 -2.60 0.77", "C -1.60 4.24 0.93", "C -2.21 -0.18 0.64", "H -1.32 1.53 1.71", "H -3.53 4.03 -0.03", "H -3.43 3.30 1.55", "H -0.98 3.75 1.69", "H -1.85 5.24 1.29", "H -0.96 4.37 0.05", "H -4.77 1.70 -0.28", "H -4.31 -0.74 0.31", "H -2.11 -0.95 1.40", "Ru -3.67 -0.43 -2.22", "Ru -3.71 4.31 -2.22", "Ru 3.05 1.95 -2.23", "Ru -0.99 4.30 -2.22", "Ru -1.02 -0.42 -2.19", "Ru 0.34 0.38 -4.26", "Ru -6.41 2.72 -4.28", "Ru 4.38 -0.43 -2.26", "Ru 1.69 -1.96 -4.28", "Ru -0.99 2.71 -4.27", "Ru 3.05 0.38 -4.28", "Ru -5.05 0.37 -4.29", "Ru -3.70 2.71 -4.28", "Ru -2.36 0.39 -4.32", "Ru 0.34 1.93 -2.17", "Ru -6.40 4.27 -2.23", "Ru 0.33 -2.73 -2.22", "Ru 3.06 -2.74 -2.25", "Ru 1.69 4.26 -2.23", "Ru 0.33 6.61 -2.24", "Ru -7.74 6.58 -2.24"]}, "run_times": ["the ground state of a slab in VASP, in PBEsol and then RPBE and then r²SCAN (97 atoms): 3,260 s on 16 vCPUs (Intel Xeon).", "a core hole of a slab in VASP, in PBEsol and then RPBE and then r²SCAN, 12 runs (97 atoms): 807 to 2,214 s each on 16 vCPUs (AMD EPYC, Intel Xeon)."]}